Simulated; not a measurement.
{"formula": "BaCrF6", "space_group": "C2/m", "property": "lattice thermal conductivity", "of": {"temperature_K": 300}, "method": {"name": "harmonic phonons by finite displacements in r²SCAN+U", "program": "Our DFT code for the forces and phonopy 4.13 for the interpolation, with our own scripts for the force constants and sums", "known_error": "In our tests of r²SCAN, 11 of 136 crystals with a measured structure had an imaginary mode, and in 7 crystals whose lowest mode was at 20i to 73i cm⁻¹, VASP's lay within 9 cm⁻¹ of it."}, "notes": ["The remaining notes are on the crystal's structure and ground state.", "In our tests on five chlorides and bromides, the gap in r²SCAN with a U was up to 1.5 eV too narrow. We have tested no fluoride, whose gap may be several eV too narrow.", "r²SCAN+U can choose the wrong magnetic order, or give one to a crystal that really has none.", "With a U, an order of the d orbitals can distort a crystal far more than it really does."], "caution": "Some of these results are doubtful; see the notes after them.", "values": {"conductivity_W_per_m_K": null}, "structure": {"cell": {"a": 6.433, "b": 7.43, "c": 4.774, "beta": 102.79}, "sites": [["Ba", "2a", 0, 0, 0], ["Cr", "2d", 0, 0.5, 0.5], ["F", "4i", 0.2289, 0, 0.577], ["F", "8j", 0.0949, 0.3299, 0.7697]], "relaxed_in": "r²SCAN+U (U = 1 eV on Cr)", "starting_structure": "a measured one from the Crystallography Open Database"}, "ground_state": {"method": "r²SCAN+U", "program": "our DFT code", "energy_above_hull_meV_per_atom": 0, "magnetic_order": "ferromagnetic", "kind_of_order_is_decided_in_this_method": false}, "notes_on_the_results": {"notes": ["No conductivity was calculated, since the Boltzmann equation needs every phonon to be real.", "There are imaginary modes at 1 of the 6 wavevectors that were calculated. The lowest calculated mode is 33i cm⁻¹ at Γ. It has 100% of its kinetic energy on F. F moves furthest. So the crystal would distort at 0 K, unless zero-point motion prevents it. Heat can make such a structure stable, which harmonic phonons can't show.", "Its d or f orbitals are ordered, and how its modes split depends on which of their states the search found.", "The remaining notes are on the crystal's structure and ground state.", "The crystal's relaxation began in space group R-3m with 8 atoms in the primitive cell, and didn't keep that symmetry.", "Learned potentials relaxed some other structures of this formula and put them higher, and DFT didn't calculate them, so one may still be lower.", "The magnetic order is undecided, since the lowest states are too close to rank with confidence.", "The gap depends on the order: in r²SCAN+U and on the same k-points, another state, with opposed spins and no net moment, has a gap that is 0.10 eV wider."]}, "run_times": {"this_property": ["Our DFT code, r²SCAN+U single point (8 atoms, 288 k-points, spin-polarised): 33 s on 4 vCPUs (AMD EPYC).", "Our DFT code, r²SCAN+U single point, 68 runs (spin-polarised): from 17 s (8 atoms, 288 k-points) to 59 s (16 atoms, 144 k-points) on 16 vCPUs (AMD EPYC), summing to 42 min.", "Our DFT code, PBEsol+U single point, 5 runs (8 atoms, spin-polarised): from 6 s (48 k-points, light settings) to 14 s (384 k-points) on 4 vCPUs (AMD EPYC), summing to 43 s.", "Our DFT code, PBEsol+U search for the lowest filling of the orbitals, 2 runs (8 atoms, 3×3×3 k-mesh, spin-polarised, light settings): 4 to 20 s each on 4 vCPUs (AMD EPYC).", "Our DFT code, PBEsol+U relaxation, 2 runs (8 atoms, spin-polarised): 11 s (360 k-points, 2 steps) and 16 s (160 k-points, 8 steps) on 16 vCPUs (AMD EPYC).", "Our DFT code, PBEsol+U single point with band energies (8 atoms, 360 k-points, bands at 324 k-points, spin-polarised): 19 s on 16 vCPUs (AMD EPYC).", "Our DFT code, PBEsol+U single point with band energies (8 atoms, 360 k-points, bands at 5 k-points, spin-polarised): 11 s on 4 vCPUs (AMD EPYC).", "Our DFT code, PBEsol+U DFPT permittivity and Born charges with their ground state (8 atoms, 240 k-points, 960-point k-mesh for the field's response in a reduced basis, 1,600-point k-mesh for the sum of the electric susceptibility, spin-polarised): 4.0 min on 16 vCPUs (AMD EPYC).", "phonopy, phonon spectrum and thermal properties from given force constants (8 atoms): 2 s on 4 vCPUs (AMD EPYC).", "phonopy, phonon density of states from given force constants (8 atoms): 1 s on 4 vCPUs (AMD EPYC).", "Together these used 13 vCPU-hours."]}}